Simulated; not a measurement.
{"formula": "NaCuSc2Cl8", "space_group": "P-1", "property": "relaxed structure and formation energy", "method": {"name": "r²SCAN+rVV10", "program": "dft", "known_error": "On layered crystals in our tests, it missed measured formation enthalpies by 0.08 eV per atom and volumes by 1.9% on average. Its competing phases and elements may have used any of our builds. Put on one zero, their energies agreed within 0.13 meV per atom in nine of ten, but about one magnetic run in fifty ended in another state."}, "notes": ["The hull is built from a list of measured and predicted phases of these elements, in the same method. Most of those were relaxed by a learned potential and then loosely by DFT, which in a few left the potential's cell as it was.", "In our tests the cohesive energies of 22 transition metals missed by 0.4 eV per atom on average, and a compound carries its elements' errors in proportion.", "A label such as Cl1 counts that element's sites, in the structure's order.", "The formation energy is relative to bcc Na, fcc Cu, hcp Sc (ferromagnetic in r²SCAN+rVV10, unlike the real metal; the moments lower that metal by about 40 meV per Sc atom) and Cl₂ molecules.", "Our list of phases has no other structure of this formula, so none was compared.", "r²SCAN binds monovalent Cu in halides too weakly against divalent Cu and the metal, by 0.3 to 0.5 eV for each Cu atom in our tests against measurement. So it makes the real CuCl, CuBr and CuI unstable, and halides with less Cu too stable.", "r²SCAN+rVV10 puts Cu's and Ag's filled d levels too high, so such a compound's gap is typically 1 to 2 eV too narrow, and can close."], "structure": {"cell": {"a": 6.236, "b": 6.785, "c": 7.433, "alpha": 85.38, "beta": 89.75, "gamma": 66.79}, "sites": [["Na", "1a", 0, 0, 0], ["Cu", "1b", 0, 0, 0.5], ["Sc", "2i", 0.0154, 0.4893, 0.2552], ["Cl", "2i", 0.1983, 0.759, 0.7202], ["Cl", "2i", 0.2497, 0.274, 0.0049], ["Cl", "2i", 0.2571, 0.273, 0.5285], ["Cl", "2i", 0.2482, 0.6982, 0.2476]], "relaxed_in": "r²SCAN+rVV10", "before_relaxation": {"source": "a calculated one from the Alexandria database", "space_group": "P-1", "cell": {"a": 7.015, "b": 7.166, "c": 7.533, "alpha": 83.52, "beta": 89.78, "gamma": 65.47}, "sites": [["Na", "1a", 0, 0, 0], ["Cu", "1b", 0, 0, 0.5], ["Sc", "2i", 0.0234, 0.4869, 0.2549], ["Cl", "2i", 0.162, 0.7597, 0.7176], ["Cl", "2i", 0.2248, 0.2803, 0.0056], ["Cl", "2i", 0.232, 0.2846, 0.541], ["Cl", "2i", 0.2355, 0.6758, 0.2364]]}}, "values": {"formation_energy_eV_per_atom": -2.086, "energy_above_hull_meV_per_atom": 53, "cohesive_energy_eV_per_atom": 4.1, "band_gap_eV": 1.11, "gap_is_direct": true, "least_direct_gap_eV": 1.11, "density_g_per_cm3": 2.65, "volume_Å3_per_atom": 24.0, "magnetic_order": "none", "dimensions_of_bonding": 2, "is_polar": false, "nearest_neighbours_Å": {"Cu–Cl": 2.21, "Sc–Cl": 2.39, "Na–Cl": 2.63}, "neighbours": {"Na": "6 Cl (2 at 2.63, 2 at 2.73 and 2 at 2.86 Å) [NaCl₆ octahedron, angles 78 to 102°]", "Cu": "6 Cl (2 at 2.21, 2 at 2.86 and 2 at 2.91 Å, the nearest two 180° apart)", "Sc": "6 Cl at 2.39 to 2.55 Å [ScCl₆ octahedron, angles 84 to 100°]", "Cl1": "1 Cu at 2.21 Å, 1 Sc at 2.52 Å and 1 Na at 2.73 Å", "Cl2": "2 Sc at 2.54 and 2.55 Å (96° apart) and 1 Na at 2.86 Å", "Cl3": "2 Sc at 2.51 and 2.52 Å (93° apart) and 1 Cu at 2.91 Å", "Cl4": "1 Sc at 2.39 Å, 1 Na at 2.63 Å and 1 Cu at 2.86 Å"}, "shortest_distances_of_other_pairs_Å": {"Sc–Sc": 3.66, "Cu–Sc": 3.69, "Na–Cu": 3.72, "Na–Sc": 3.78}, "lowest_mixture_of_other_formulas": [{"formula": "ScCl3", "space_group": "R-3", "share_of_atoms": 0.556, "formation_energy_eV_per_atom": -2.51, "structure_is_from": "the Materials Project"}, {"formula": "Na3ScCl6", "space_group": "P2_1/c", "share_of_atoms": 0.278, "formation_energy_eV_per_atom": -2.299, "structure_is_from": "the Materials Project"}, {"formula": "Cu3Cl4", "space_group": "I-42m", "share_of_atoms": 0.146, "formation_energy_eV_per_atom": -0.725, "structure_is_from": "OQMD"}, {"formula": "Cu", "share_of_atoms": 0.021}], "energy_above_that_mixture_meV_per_atom": 53}, "notes_on_the_results": {"notes": ["DFT reaches this structure both by itself and after a learned potential has taken the relaxation's first steps. No distortion of lower symmetry was looked for, except any that an order of spins or orbitals brings, so the crystal may be unstable against one.", "Through its 6 Cl, Na shares edges with 2 Cu and 4 Sc. Through its 6 Cl, Cu shares edges with 2 Na and 4 Sc. Through its 6 Cl, Sc shares edges with 2 Na, 2 Cu and 2 Sc.", "The strongest bonds, judged by their lengths, form layers, and the shortest contact between those is Cl–Cl at 3.59 Å.", "No moments survive from a start with parallel spins.", "The band gap is direct, at Γ."]}, "run_times": {"relaxation_and_ground_state": ["The learned potential PET-MAD, first guess at the structure, which DFT may not use (12 atoms): 10 s on 4 vCPUs (AMD EPYC).", "r²SCAN+rVV10 single point, 2 runs (12 atoms, 36 k-points, spin-polarised): 8 s each on 16 vCPUs (Intel Xeon).", "r²SCAN+rVV10 relaxation, 4 runs (12 atoms): from 9 s (24 k-points, 4 steps) to 21 s (144 k-points, 2 steps) on 16 vCPUs (Intel Xeon), summing to 58 s.", "r²SCAN+rVV10 single point with band energies (12 atoms, 48 k-points, bands at 124 k-points): 10 s on 16 vCPUs (Intel Xeon).", "r²SCAN+rVV10 single point with band energies (12 atoms, 48 k-points, bands at 7 k-points): 14 s on 4 vCPUs (Intel Xeon).", "Together these used 24 vCPU-minutes."]}}